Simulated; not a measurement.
{"formula": "La2YSb3", "space_group": "Immm", "property": "Bader charges", "method": {"name": "r²SCAN+rVV10, with Bader's analysis of the density", "program": "our DFT code", "known_error": "In our tests on over 100 crystals, our DFT code's and VASP's mean charges of an element differed by 0.01 e in the median, and by about 0.3 e at most, in perchlorates, where our DFT code's match a calculation with all the electrons."}, "notes": ["A Bader charge is not an oxidation state: in a salt it's usually smaller, and in an alloy it also counts how the atoms share the space.", "Our own script averages the atoms' charges, and gives any maximum of the density on a bond between two like atoms of a non-metal or metalloid to those atoms.", "Electrons between the atoms, as in an electride, count as an atom's unless the density has a maximum there.", "The values leave out spin–orbit coupling."], "caution": "The crystal's structure or ground state is in some doubt; see the notes after the results.", "values": {"mean_charges_e": {"La": 1.59, "Y": 1.76, "Sb": -1.64}, "mean_basin_volumes_Å3": {"La": 24.0, "Y": 17.7, "Sb": 44.2}}, "structure": {"cell": {"a": 4.535, "b": 6.434, "c": 13.597}, "sites": [["La", "4i", 0, 0, 0.3319], ["Y", "2a", 0, 0, 0], ["Sb", "2d", 0.5, 0, 0.5], ["Sb", "4j", 0.5, 0, 0.1595]], "relaxed_in": "r²SCAN+rVV10", "starting_structure": "a calculated one from the Alexandria database"}, "ground_state": {"method": "r²SCAN+rVV10", "program": "our DFT code", "energy_above_hull_meV_per_atom": 16, "magnetic_order": "none"}, "notes_on_the_results": {"notes": ["The remaining notes are on the crystal's structure and ground state.", "Another structure of this formula, one from OQMD in space group P-3m1, lies 9 meV per atom below the crystal."]}, "run_times": {"this_property": ["Our DFT code, r²SCAN+rVV10 single point with Bader charges (6 atoms, 480 k-points): 32 s on 4 vCPUs (AMD EPYC)."]}}